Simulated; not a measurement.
{"subject": "A step of wet etching: the Ge–F bond of Ge(OH)₃–F, attacked in water by OH⁻, with 3 further water molecules", "context": "The molecule can be a dissolved product of etching. The etchant is met in TMAH, KOH and ammonia baths. Clusters and etchants are crossed systematically, so this needn't be a workable etch, and one step's rate isn't a film's etch rate.", "cluster_smiles": "[OH][Ge:1]([OH])([OH])[F:2]", "etchant_smiles": "[OH-:3]", "numbered_atoms": "1 is the centre, 2 leaves it, and 3 or an atom like it attacks. Protons on N, O, S and halogens are free to move, so the names are of the starting forms.", "total_charge": -1, "method": {"search": "A learned potential (OrbMol-v2), with a correction for the solvent that we fitted to DFT, searched at random for the complexes, intermediates and saddles, with protons passing directly or by way of the other molecules. It kept only paths on which the named etchant breaks the named bond, though a water may bind the centre too, and which leave the cluster's other bonds whole. So an attack by another of the molecules, on another bond or on a capping group may be faster. Most of that search ran on a quicker network that we taught to copy the potential, which then refined the lowest. All structures are closed shells, so no path by way of radicals, or of the solid's own electrons and holes, was searched.", "structures_and_vibrations": "B3LYP-D4 in PySCF, in a C-PCM continuum of water with SMD's radii (but at least 2 Å for metals), then converged the lowest candidates, followed each saddle downhill to both its ends by relaxations in short steps, and gave the vibrations, by differences of its forces. Its basis is def2-SVP on H to F, and def2-TZVP on heavier atoms without the main groups' f functions, with diffuse functions on N, chalcogens and halogens. Every structure, vibration and energy here is from DFT or beyond. ", "energies": "Final energies are single points by PySCF, in the def2-TZVPD basis with density fitting, in SMD's continuum of water at 25 °C, with SMD18's radii for Br and I and at least 2 Å for each metal. Elements past Kr have def2's scalar-relativistic core potentials, and there is no other relativity, no spin–orbit coupling and no counterpoise correction. The second continuum is C-PCM, with 1.2 times the van der Waals radii (1.32 Å for H, and at least 2.4 Å for metals) and no surface tensions. The values in a vacuum are on the same structures. There most ions with two or more negative charges don't bind their last electrons, which only the basis holds in. CCSD(T) is a composite estimate of its basis limit in a vacuum, with ωB97M-V's solvation energy added: Hartree–Fock in quadruple zeta, MP2's correlation extrapolated from triple and quadruple zeta (both by PySCF), and Psi4's DLPNO-CCSD(T) less its local MP2 in triple zeta, with its normal cut-offs, but for a tight one on pairs and looser ones on triples. The bases are jun-cc-pV(n+d)Z for H, B to F and Al to Cl, cc-pwCVnZ for the d block, and aug-cc-pwCVnZ less its highest diffuse shell for the heavier p block, with core potentials from Cu on. The d block's outer cores and the heavier p block's d shells are correlated, and other cores are frozen. On 14 small reactions of ours, the local approximation was 0.014 eV (0.6% of their mean size) from canonical CCSD(T) on average, and at most 0.04 eV (3%), and bound every complex a little too weakly.", "charges_and_bond_orders": "Charges, Wiberg's bond orders (both in intrinsic atomic orbitals) and frontier levels are ωB97M-V's in SMD. Atoms are numbered by their lines in that point's own structure, and angles are in degrees.", "free_energies": "A free energy adds to each method's energy the zero-point and thermal terms of a rigid rotor and harmonic oscillator, with Grimme's free-rotor entropy for soft modes, at 1 mol/L. Each state is the lowest arrangement that was found for it, with no symmetry number or entropy of conformers, so values are for one bond. Changes of conformer and of hydrogen bonds, the moves of protons away from an intermediate's centre or within the reactants' and products' complexes, and a metal's uptake of water are all taken to be fast.", "barriers_and_rates": "The barrier is the largest rise in free energy along the path, from the separate reactants, their complex, or any intermediate that is reached before that rise's top. B3LYP-D4, with estimated thermal terms, judges which minima off the path are so reached. But where such a minimum seemed deep enough to raise the barrier, and its way in lay within about 30 kJ/mol of that top, ωB97M-V at 25 °C settles it for all methods. Every method's barrier is along the path that is lowest by ωB97M-V, which needn't be its own lowest. Rates are Eyring's, with no tunnelling or recrossing. The continuum is that of pure water at 25 °C at every temperature, which is a rough stand-in for a hot or concentrated bath, and its own entropy is counted in the energy. Bringing molecules together costs a gas's entropy here, so a barrier from the separate reactants probably grows too fast with temperature, by roughly 15 kJ/mol in 100 K, and these rates give no reliable activation energy."}, "known_errors": "These calculations missed their check against measurements, in every method. On 31 measured rates of molecules in water, ωB97M-V's barriers are 13 kJ/mol (17%) off on average, which is over a hundredfold in rate. It orders 49 of 53 clearly different pairs of molecules' rates rightly, but its differences are about as far off as the measured ones are large. Against 19 etch rates of Si, Ge and their compounds, each taken as one site's barrier, it's 27 kJ/mol (30%) off, and orders only 16 of 21 clear pairs rightly, so it doesn't predict selectivities. Its 22 activation energies are 30 kJ/mol (51%) too low on average. No molecule tested an oxidation, fluoride's attack on Si, or any bond of Si or Ge but Si–O, and nothing tested HfO₂, ZrO₂, a low-k film or any III–V compound but AlN. Water's own path also runs in such a bath, so a barrier above water's doesn't mean that this etchant slows the step. In our own tests, three new searches in place of the one, with an earlier and less thorough way of following them up, moved 102 barriers by 4 kJ/mol (6%) on average, 13 of them by over 10, and by at most 26. Converging and vibrating the structures again in a triple-zeta basis on every atom moved 21 smaller cases' barriers by 1.2 kJ/mol (1.4%) on average, and by at most 4. The forces leave out the grid's response. Adding it, on a finer grid, moved 34 structures' free energies by 0.3 kJ/mol on average (0.4% of a typical barrier), and by at most 3.", "separate_reactants": {"about": "The zero of every level is the cluster alone at 1 mol/L, and the etchant together with its waters at 1 mol/L, each in the continuum.", "cluster": {"centre": "Ge2", "centre's_charge": 1.87, "centre's_neighbours": [{"atoms": "Ge2–F5", "group": "F, which leaves", "length_ang": 1.766, "bond_order": 0.61, "charge": -0.58, "hydrogen_bonds_accepted": 0}, {"atoms": "Ge2–O1", "group": "OH", "length_ang": 1.754, "bond_order": 0.82, "charge": -0.86, "hydrogen_bonds_accepted": 0, "angle_from_the_leaving_atom": 110}, {"atoms": "Ge2–O3", "group": "OH", "length_ang": 1.759, "bond_order": 0.81, "charge": -0.86, "hydrogen_bonds_accepted": 0, "angle_from_the_leaving_atom": 108}, {"atoms": "Ge2–O4", "group": "OH", "length_ang": 1.763, "bond_order": 0.8, "charge": -0.86, "hydrogen_bonds_accepted": 0, "angle_from_the_leaving_atom": 107}], "highest_filled_eV": -11.936, "lowest_empty_eV": 0.411}, "etchant_with_its_waters": {"molecules": "OH⁻ + 3 H₂O", "highest_filled_eV": -9.85}}, "mechanism": "associative: the centre takes a new group, and the bond breaks afterwards", "lowest_path_found": [{"point": "the reactants' complex", "molecules": "GeH₂O₃F⁻ + 4 H₂O", "free_energy_at_25_C_kJ_per_mol": {"ωB97M-V": -18.2, "PBE0-D3(BJ)": -22.0, "r²SCAN-D4": -25.5, "LC-ωPBE-D3(BJ)": -13.4, "CCSD(T)": -22.4, "ωB97M-V in C-PCM": -30.5}, "energy_without_thermal_terms_by_ωB97M-V_kJ_per_mol": -94.3, "centre": "Ge2", "centre's_charge": 1.75, "centre's_neighbours": [{"atoms": "Ge2–F5", "group": "F, which leaves", "length_ang": 1.801, "bond_order": 0.55, "charge": -0.62, "hydrogen_bonds_accepted": 0}, {"atoms": "Ge2–O1", "group": "OH", "length_ang": 1.775, "bond_order": 0.78, "charge": -0.91, "hydrogen_bonds_accepted": 0, "angle_from_the_leaving_atom": 103}, {"atoms": "Ge2–O3", "group": "O", "length_ang": 1.713, "bond_order": 1.02, "charge": -1.02, "hydrogen_bonds_accepted": 2, "angle_from_the_leaving_atom": 108}, {"atoms": "Ge2–O4", "group": "OH", "length_ang": 1.775, "bond_order": 0.78, "charge": -0.91, "hydrogen_bonds_accepted": 0, "angle_from_the_leaving_atom": 104}]}, {"point": "saddle 1", "what": "Between the two ends of its descents, Ge2–O6 forms, H12 moves from O9 to O4 and H13 moves from O6 to O9.", "unstable_mode_per_cm": "87i", "that_mode_mostly_changes": ["Ge2–O6"], "free_energy_at_25_C_kJ_per_mol": {"ωB97M-V": 7.4, "PBE0-D3(BJ)": 4.9, "r²SCAN-D4": -3.7, "LC-ωPBE-D3(BJ)": 13.2, "CCSD(T)": 11.6, "ωB97M-V in C-PCM": -8.8}, "energy_without_thermal_terms_by_ωB97M-V_kJ_per_mol": -66.1, "centre": "Ge2", "centre's_charge": 1.79, "centre's_neighbours": [{"atoms": "Ge2–F5", "group": "F, which leaves", "length_ang": 1.781, "bond_order": 0.58, "charge": -0.6, "hydrogen_bonds_accepted": 0}, {"atoms": "Ge2–O1", "group": "OH", "length_ang": 1.782, "bond_order": 0.75, "charge": -0.89, "hydrogen_bonds_accepted": 0, "angle_from_the_leaving_atom": 98}, {"atoms": "Ge2–O3", "group": "OH", "length_ang": 1.765, "bond_order": 0.79, "charge": -0.9, "hydrogen_bonds_accepted": 0, "angle_from_the_leaving_atom": 100}, {"atoms": "Ge2–O4", "group": "OH", "length_ang": 1.746, "bond_order": 0.86, "charge": -0.93, "hydrogen_bonds_accepted": 0, "angle_from_the_leaving_atom": 102}, {"atoms": "Ge2–O6", "group": "OH₂", "length_ang": 2.762, "bond_order": 0.09, "charge": -0.81, "hydrogen_bonds_accepted": 0, "angle_from_the_leaving_atom": 169}], "other_changing_bonds": [{"atoms": "O4–H12", "length_ang": 1.063, "bond_order": 0.59}, {"atoms": "O9–H12", "length_ang": 1.437, "bond_order": 0.26}]}, {"point": "intermediate 1", "what": "an adduct", "molecules": "GeH₄O₄F⁻ + 3 H₂O", "free_energy_at_25_C_kJ_per_mol": {"ωB97M-V": -53.7, "PBE0-D3(BJ)": -45.6, "r²SCAN-D4": -54.8, "LC-ωPBE-D3(BJ)": -44.9, "CCSD(T)": -44.2, "ωB97M-V in C-PCM": -66.2}, "energy_without_thermal_terms_by_ωB97M-V_kJ_per_mol": -136.4, "centre": "Ge2", "centre's_charge": 1.75, "centre's_neighbours": [{"atoms": "Ge2–F5", "group": "F, which leaves", "length_ang": 1.903, "bond_order": 0.45, "charge": -0.67, "hydrogen_bonds_accepted": 0}, {"atoms": "Ge2–O1", "group": "OH", "length_ang": 1.814, "bond_order": 0.69, "charge": -0.86, "hydrogen_bonds_accepted": 1, "angle_from_the_leaving_atom": 88}, {"atoms": "Ge2–O3", "group": "OH", "length_ang": 1.818, "bond_order": 0.68, "charge": -0.86, "hydrogen_bonds_accepted": 1, "angle_from_the_leaving_atom": 88}, {"atoms": "Ge2–O4", "group": "OH", "length_ang": 1.858, "bond_order": 0.6, "charge": -0.88, "hydrogen_bonds_accepted": 1, "angle_from_the_leaving_atom": 178}, {"atoms": "Ge2–O9", "group": "OH", "length_ang": 1.809, "bond_order": 0.72, "charge": -0.89, "hydrogen_bonds_accepted": 0, "angle_from_the_leaving_atom": 89}]}, {"point": "saddle 2", "what": "Between the two ends of its descents, Ge2–F5 breaks.", "unstable_mode_per_cm": "126i", "that_mode_mostly_changes": ["Ge2–F5"], "free_energy_at_25_C_kJ_per_mol": {"ωB97M-V": -34.1, "PBE0-D3(BJ)": -27.5, "r²SCAN-D4": -36.8, "LC-ωPBE-D3(BJ)": -24.9, "CCSD(T)": -28.8, "ωB97M-V in C-PCM": -45.2}, "energy_without_thermal_terms_by_ωB97M-V_kJ_per_mol": -115.0, "centre": "Ge2", "centre's_charge": 1.74, "centre's_neighbours": [{"atoms": "Ge2–F5", "group": "F, which leaves", "length_ang": 2.422, "bond_order": 0.17, "charge": -0.68, "hydrogen_bonds_accepted": 2}, {"atoms": "Ge2–O1", "group": "OH", "length_ang": 1.776, "bond_order": 0.78, "charge": -0.89, "hydrogen_bonds_accepted": 0, "angle_from_the_leaving_atom": 85}, {"atoms": "Ge2–O3", "group": "OH", "length_ang": 1.791, "bond_order": 0.74, "charge": -0.89, "hydrogen_bonds_accepted": 0, "angle_from_the_leaving_atom": 74}, {"atoms": "Ge2–O4", "group": "OH", "length_ang": 1.805, "bond_order": 0.71, "charge": -0.91, "hydrogen_bonds_accepted": 0, "angle_from_the_leaving_atom": 174}, {"atoms": "Ge2–O6", "group": "OH", "length_ang": 1.784, "bond_order": 0.76, "charge": -0.89, "hydrogen_bonds_accepted": 0, "angle_from_the_leaving_atom": 84}]}, {"point": "the products' complex", "molecules": "GeH₄O₄ + F⁻ + 3 H₂O", "free_energy_at_25_C_kJ_per_mol": {"ωB97M-V": -47.2, "PBE0-D3(BJ)": -49.0, "r²SCAN-D4": -52.7, "LC-ωPBE-D3(BJ)": -43.6, "CCSD(T)": -47.4, "ωB97M-V in C-PCM": -57.4}, "energy_without_thermal_terms_by_ωB97M-V_kJ_per_mol": -127.5, "centre": "Ge2", "centre's_charge": 1.77, "centre's_neighbours": [{"atoms": "Ge2–F5", "group": "F, which leaves", "length_ang": 3.501, "bond_order": 0, "charge": -0.7, "hydrogen_bonds_accepted": 3}, {"atoms": "Ge2–O1", "group": "OH", "length_ang": 1.773, "bond_order": 0.78, "charge": -0.91, "hydrogen_bonds_accepted": 0}, {"atoms": "Ge2–O3", "group": "OH", "length_ang": 1.772, "bond_order": 0.79, "charge": -0.92, "hydrogen_bonds_accepted": 0}, {"atoms": "Ge2–O4", "group": "OH", "length_ang": 1.776, "bond_order": 0.78, "charge": -0.88, "hydrogen_bonds_accepted": 0}, {"atoms": "Ge2–O6", "group": "OH", "length_ang": 1.78, "bond_order": 0.76, "charge": -0.91, "hydrogen_bonds_accepted": 0}]}], "barrier": {"at_25_C_kJ_per_mol": {"ωB97M-V": 25.6, "PBE0-D3(BJ)": 26.9, "r²SCAN-D4": 21.8, "LC-ωPBE-D3(BJ)": 26.6, "CCSD(T)": 34.0, "ωB97M-V in C-PCM": 21.7}, "range_over_the_methods_kJ_per_mol": 12.3, "that_range_as_percent_of_ωB97M-V's_barrier": 48, "by_ωB97M-V_it_runs": "from the reactants' complex to saddle 1", "its_parts_by_ωB97M-V_kJ_per_mol": {"energy_in_a_vacuum": 15.9, "the_continuum": 12.3, "zero_point_energy": -6.8, "thermal_enthalpy": -3.2, "minus_T_times_entropy": 7.4}, "the_same_rise_by_the_structures'_B3LYP-D4_kJ_per_mol": 33.1}, "rates": [{"celsius": 25, "barrier_by_ωB97M-V_kJ_per_mol": 25.6, "log10_of_the_rate_per_second_with_1_mol_per_L_of_etchant": {"ωB97M-V": 8.3, "PBE0-D3(BJ)": 8.1, "r²SCAN-D4": 9.0, "LC-ωPBE-D3(BJ)": 8.1, "CCSD(T)": 6.8, "ωB97M-V in C-PCM": 9.0}, "log10_of_the_dilute_rate_constant_from_the_separate_reactants_by_ωB97M-V_L_per_mol_s": "so high that the reactants' meeting would limit it"}, {"celsius": 80, "barrier_by_ωB97M-V_kJ_per_mol": 26.7, "log10_of_the_rate_per_second_with_1_mol_per_L_of_etchant": {"ωB97M-V": 8.9, "PBE0-D3(BJ)": 8.7, "r²SCAN-D4": 9.5, "LC-ωPBE-D3(BJ)": 8.8, "CCSD(T)": 7.7, "ωB97M-V in C-PCM": 9.5}}], "another_path": {"mechanism": "associative: the centre takes a new group, and the bond breaks afterwards", "points": ["the reactants' complex", {"point": "saddle 3", "what": "Between the two ends of its descents, Ge2–O9 forms.", "unstable_mode_per_cm": "61i", "that_mode_mostly_changes": ["Ge2–O9"], "free_energy_at_25_C_kJ_per_mol": {"ωB97M-V": 1.9, "PBE0-D3(BJ)": 7.6, "r²SCAN-D4": -2.1, "LC-ωPBE-D3(BJ)": 13.0, "CCSD(T)": 4.0, "ωB97M-V in C-PCM": -6.7}, "energy_without_thermal_terms_by_ωB97M-V_kJ_per_mol": -77.3, "centre": "Ge2", "centre's_charge": 1.74, "centre's_neighbours": [{"atoms": "Ge2–F5", "group": "F, which leaves", "length_ang": 1.811, "bond_order": 0.55, "charge": -0.62, "hydrogen_bonds_accepted": 0}, {"atoms": "Ge2–O1", "group": "OH", "length_ang": 1.793, "bond_order": 0.73, "charge": -0.89, "hydrogen_bonds_accepted": 0, "angle_from_the_leaving_atom": 99}, {"atoms": "Ge2–O3", "group": "OH", "length_ang": 1.802, "bond_order": 0.7, "charge": -0.86, "hydrogen_bonds_accepted": 1, "angle_from_the_leaving_atom": 98}, {"atoms": "Ge2–O4", "group": "O", "length_ang": 1.708, "bond_order": 1.04, "charge": -1.02, "hydrogen_bonds_accepted": 2, "angle_from_the_leaving_atom": 106}, {"atoms": "Ge2–O9", "group": "OH₂", "length_ang": 2.703, "bond_order": 0.11, "charge": -0.79, "hydrogen_bonds_accepted": 0, "angle_from_the_leaving_atom": 170}]}, {"point": "intermediate 2", "what": "an adduct", "molecules": "GeH₄O₄F⁻ + 3 H₂O", "free_energy_at_25_C_kJ_per_mol": {"ωB97M-V": 1.9, "PBE0-D3(BJ)": 7.0, "r²SCAN-D4": -5.3, "LC-ωPBE-D3(BJ)": 11.5, "CCSD(T)": 9.3, "ωB97M-V in C-PCM": -5.9}, "energy_without_thermal_terms_by_ωB97M-V_kJ_per_mol": -79.8, "centre": "Ge2", "centre's_charge": 1.71, "centre's_neighbours": [{"atoms": "Ge2–F5", "group": "F, which leaves", "length_ang": 1.861, "bond_order": 0.49, "charge": -0.65, "hydrogen_bonds_accepted": 0}, {"atoms": "Ge2–O1", "group": "OH", "length_ang": 1.807, "bond_order": 0.71, "charge": -0.9, "hydrogen_bonds_accepted": 0, "angle_from_the_leaving_atom": 92}, {"atoms": "Ge2–O3", "group": "OH", "length_ang": 1.808, "bond_order": 0.71, "charge": -0.9, "hydrogen_bonds_accepted": 0, "angle_from_the_leaving_atom": 93}, {"atoms": "Ge2–O4", "group": "O", "length_ang": 1.729, "bond_order": 0.97, "charge": -1.04, "hydrogen_bonds_accepted": 2, "angle_from_the_leaving_atom": 100}, {"atoms": "Ge2–O9", "group": "OH₂", "length_ang": 2.174, "bond_order": 0.29, "charge": -0.73, "hydrogen_bonds_accepted": 0, "angle_from_the_leaving_atom": 170}]}, {"point": "saddle 4", "what": "Between the two ends of its descents, H16 moves from O6 to O8.", "unstable_mode_per_cm": "847i", "that_mode_mostly_changes": ["O6–H16", "O8–H16"], "free_energy_at_25_C_kJ_per_mol": {"ωB97M-V": 7.5, "PBE0-D3(BJ)": 8.6, "r²SCAN-D4": -6.4, "LC-ωPBE-D3(BJ)": 14.4, "CCSD(T)": 18.8, "ωB97M-V in C-PCM": -0.2}, "energy_without_thermal_terms_by_ωB97M-V_kJ_per_mol": -66.2, "centre": "Ge2", "centre's_charge": 1.73, "centre's_neighbours": [{"atoms": "Ge2–F5", "group": "F, which leaves", "length_ang": 1.85, "bond_order": 0.49, "charge": -0.65, "hydrogen_bonds_accepted": 0}, {"atoms": "Ge2–O1", "group": "OH", "length_ang": 1.808, "bond_order": 0.7, "charge": -0.9, "hydrogen_bonds_accepted": 0, "angle_from_the_leaving_atom": 92}, {"atoms": "Ge2–O3", "group": "OH", "length_ang": 1.805, "bond_order": 0.71, "charge": -0.9, "hydrogen_bonds_accepted": 0, "angle_from_the_leaving_atom": 90}, {"atoms": "Ge2–O4", "group": "OH₂", "length_ang": 2.121, "bond_order": 0.33, "charge": -0.73, "hydrogen_bonds_accepted": 0, "angle_from_the_leaving_atom": 170}, {"atoms": "Ge2–O8", "group": "OH", "length_ang": 1.74, "bond_order": 0.92, "charge": -1.0, "hydrogen_bonds_accepted": 0, "angle_from_the_leaving_atom": 96}], "other_changing_bonds": [{"atoms": "O6–H16", "length_ang": 1.215, "bond_order": 0.43}, {"atoms": "O8–H16", "length_ang": 1.208, "bond_order": 0.43}]}, {"point": "intermediate 3", "what": "an adduct", "molecules": "GeH₅O₄F + OH⁻ + 2 H₂O", "free_energy_at_25_C_kJ_per_mol": {"ωB97M-V": 5.3, "PBE0-D3(BJ)": 7.0, "r²SCAN-D4": -7.4, "LC-ωPBE-D3(BJ)": 12.1, "CCSD(T)": 17.7, "ωB97M-V in C-PCM": -7.5}, "energy_without_thermal_terms_by_ωB97M-V_kJ_per_mol": -76.0, "centre": "Ge2", "centre's_charge": 1.76, "centre's_neighbours": [{"atoms": "Ge2–F5", "group": "F, which leaves", "length_ang": 1.855, "bond_order": 0.49, "charge": -0.65, "hydrogen_bonds_accepted": 0}, {"atoms": "Ge2–O1", "group": "OH", "length_ang": 1.8, "bond_order": 0.72, "charge": -0.89, "hydrogen_bonds_accepted": 0, "angle_from_the_leaving_atom": 92}, {"atoms": "Ge2–O3", "group": "OH", "length_ang": 1.771, "bond_order": 0.8, "charge": -0.93, "hydrogen_bonds_accepted": 0, "angle_from_the_leaving_atom": 92}, {"atoms": "Ge2–O4", "group": "OH₂", "length_ang": 2.021, "bond_order": 0.39, "charge": -0.72, "hydrogen_bonds_accepted": 0, "angle_from_the_leaving_atom": 173}, {"atoms": "Ge2–O9", "group": "OH", "length_ang": 1.801, "bond_order": 0.72, "charge": -0.89, "hydrogen_bonds_accepted": 0, "angle_from_the_leaving_atom": 92}]}, {"point": "saddle 5", "what": "Between the two ends of its descents, H12 moves from O4 to O7 and H15 moves from O7 to O8.", "unstable_mode_per_cm": "932i", "that_mode_mostly_changes": ["O8–H15", "O7–H15"], "free_energy_at_25_C_kJ_per_mol": {"ωB97M-V": 1.5, "PBE0-D3(BJ)": 0.6, "r²SCAN-D4": -16.2, "LC-ωPBE-D3(BJ)": 5.9, "CCSD(T)": 16.5, "ωB97M-V in C-PCM": -10.7}, "energy_without_thermal_terms_by_ωB97M-V_kJ_per_mol": -70.7, "note": "By ωB97M-V, with the thermal terms, it lies under a neighbouring minimum, and so is no barrier from that side.", "centre": "Ge2", "centre's_charge": 1.76, "centre's_neighbours": [{"atoms": "Ge2–F5", "group": "F, which leaves", "length_ang": 1.861, "bond_order": 0.49, "charge": -0.65, "hydrogen_bonds_accepted": 0}, {"atoms": "Ge2–O1", "group": "OH", "length_ang": 1.802, "bond_order": 0.72, "charge": -0.89, "hydrogen_bonds_accepted": 0, "angle_from_the_leaving_atom": 91}, {"atoms": "Ge2–O3", "group": "OH", "length_ang": 1.781, "bond_order": 0.77, "charge": -0.92, "hydrogen_bonds_accepted": 0, "angle_from_the_leaving_atom": 91}, {"atoms": "Ge2–O4", "group": "OH₂", "length_ang": 1.985, "bond_order": 0.43, "charge": -0.73, "hydrogen_bonds_accepted": 0, "angle_from_the_leaving_atom": 174}, {"atoms": "Ge2–O9", "group": "OH", "length_ang": 1.801, "bond_order": 0.72, "charge": -0.89, "hydrogen_bonds_accepted": 0, "angle_from_the_leaving_atom": 92}], "other_changing_bonds": [{"atoms": "O4–H12", "length_ang": 1.063, "bond_order": 0.59}, {"atoms": "O7–H12", "length_ang": 1.447, "bond_order": 0.25}, {"atoms": "O7–H15", "length_ang": 1.194, "bond_order": 0.45}, {"atoms": "O8–H15", "length_ang": 1.233, "bond_order": 0.42}]}, "intermediate 1", "saddle 2", "the products' complex"], "barrier_at_25_C_kJ_per_mol": {"ωB97M-V": 25.7, "PBE0-D3(BJ)": 30.6, "r²SCAN-D4": 23.4, "LC-ωPBE-D3(BJ)": 27.8, "CCSD(T)": 41.2, "ωB97M-V in C-PCM": 30.3}}, "net_reaction": {"about": "That bond's reaction with the neutral reagent, between separate molecules in the continuum with no explicit water, each at 1 mol/L but for water, which is pure. Against eight measured equilibria, ωB97M-V's net reactions are 28 kJ/mol (109%) too favourable for the four in which HF replaces a borate's OH, and 6 (47%) off on average for the rest. Against the NBS tables (Wagman et al., J. Phys. Chem. Ref. Data 11, Suppl. 2, 1982), ωB97M-V in SMD hydrates a lone HF 14 kJ/mol (43%) too weakly, and a water 4 kJ/mol (16%) too strongly, which by itself makes the side with HF too high.", "smiles": "O + [OH][Ge]([OH])([OH])[F] >> F + [OH][Ge]([OH])([OH])[OH]", "free_energy_at_25_C_kJ_per_mol": {"ωB97M-V": 21.9, "PBE0-D3(BJ)": 20.6, "r²SCAN-D4": 23.5, "LC-ωPBE-D3(BJ)": 21.7, "CCSD(T)": 18.6, "ωB97M-V in C-PCM": 19.1}, "energy_without_thermal_terms_by_ωB97M-V_kJ_per_mol": 28.1}, "other_saddles_or_held_points": {"about": "These are the structures' own B3LYP-D4 energies, with no thermal terms, above the reactants' complex. None is on the paths above.", "list": [{"between": ["intermediate 2", "intermediate 1"], "is_a_saddle": true, "energy_kJ_per_mol": 41.9, "changing_bonds_ang": ["O–H 1.23", "O–H 1.19", "O–H 1.65"]}]}, "starts_in_the_search": 10143, "series": ["Ge(OH)₃ bound to a bridge or a halogen, in which what changes is the group that leaves", "Ge(OH)₃–F with each etchant"], "structures_ang": {"the separate cluster": ["O -1.781 -0.289 -0.417", "Ge -0.062 -0.138 -0.096", "O 0.201 -1.161 1.311", "O 0.400 1.558 0.034", "F 0.855 -0.821 -1.442", "H -2.091 0.292 -1.131", "H 1.116 -1.128 1.640", "H 1.362 1.688 0.101"], "the reactants' complex": ["O -0.510 0.076 -2.417", "Ge -0.208 -0.697 -0.848", "O -0.023 0.306 0.528", "O 1.075 -1.867 -1.218", "F -1.664 -1.731 -0.602", "O 1.465 -0.599 2.482", "O 2.220 -2.797 1.079", "O -1.264 2.611 0.482", "O -2.082 2.283 -2.088", "H -1.106 0.865 -2.329", "H 0.898 -0.217 1.736", "H 1.482 -2.243 -0.393", "H 2.196 0.027 2.595", "H 1.749 -3.558 1.451", "H 1.984 -2.033 1.670", "H -0.760 1.735 0.520", "H -0.586 3.300 0.561", "H -1.840 2.478 -1.144", "H -3.025 2.060 -2.066"], "saddle 1": ["O 2.713 -1.142 1.270", "Ge 2.147 -0.104 -0.063", "O 1.639 1.515 0.422", "O 1.337 -0.863 -1.411", "F 3.741 0.275 -0.762", "O -0.049 -0.942 1.389", "O -2.553 0.652 -1.028", "O -0.976 2.125 0.606", "O -1.049 -1.442 -0.949", "H 1.910 -1.402 1.760", "H -0.458 -0.109 1.666", "H 0.325 -1.141 -1.245", "H -0.544 -1.210 0.547", "H -1.581 1.600 0.014", "H -2.543 1.008 -1.929", "H -1.373 2.077 1.489", "H 0.654 1.646 0.498", "H -1.328 -2.332 -1.207", "H -2.012 -0.211 -1.068"], "intermediate 1": ["O -1.194 -1.252 -0.033", "Ge 0.567 -1.348 0.391", "O 1.793 -0.507 -0.655", "O 0.357 0.132 1.495", "F 0.703 -2.858 -0.758", "O -1.165 2.355 1.352", "O 0.598 1.594 -2.111", "O -2.001 1.208 -1.056", "O 1.145 -2.382 1.757", "H -1.411 -1.972 -0.647", "H 2.112 -1.126 -1.332", "H 1.172 0.321 1.983", "H -0.336 1.509 -1.816", "H 1.060 0.887 -1.611", "H -0.564 3.099 1.198", "H -1.782 0.298 -0.748", "H -1.830 1.750 -0.253", "H 1.352 -3.270 1.424", "H -0.574 1.559 1.421"], "saddle 2": ["O -1.938 0.292 -0.823", "Ge -0.537 -0.108 -1.839", "O -0.341 -1.786 -2.434", "O -1.151 0.685 -3.340", "F 0.199 -1.402 0.071", "O 0.953 0.830 -1.555", "O 1.923 0.200 1.042", "O -1.553 -0.563 1.815", "O 0.246 1.323 2.921", "H -1.842 0.037 0.125", "H -0.019 -2.297 -1.669", "H -0.558 0.541 -4.092", "H 1.386 0.651 -0.693", "H 1.334 -0.561 0.768", "H 2.801 -0.175 1.206", "H -0.861 -1.036 1.288", "H -1.044 0.141 2.274", "H 0.937 0.995 2.296", "H 0.065 2.232 2.638"], "the products' complex": ["O -1.232 -0.569 -1.847", "Ge -1.304 0.992 -1.008", "O -2.151 0.880 0.544", "O -2.238 1.996 -2.136", "F -0.750 -0.682 2.017", "O 0.303 1.735 -0.816", "O 1.406 0.547 1.391", "O -0.190 -2.280 -0.017", "O 2.511 -1.450 -0.140", "H -0.860 -1.264 -1.235", "H -1.648 0.273 1.172", "H -2.264 2.929 -1.869", "H 0.759 1.386 -0.007", "H 0.584 0.084 1.741", "H 1.792 1.035 2.133", "H 0.773 -2.113 -0.123", "H -0.431 -1.750 0.788", "H 2.244 -0.683 0.421", "H 2.699 -1.065 -1.010"], "saddle 3": ["O 0.190 -0.376 -2.724", "Ge 1.030 -0.144 -1.158", "O 1.273 -1.718 -0.314", "O 0.665 1.246 -0.235", "F 2.720 0.077 -1.771", "O -1.893 1.895 -0.261", "O -0.246 -1.689 2.037", "O 0.380 0.997 2.383", "O -1.467 -0.893 -0.445", "H 0.827 -0.323 -3.456", "H 2.206 -1.986 -0.355", "H 0.500 1.103 1.389", "H -0.901 1.739 -0.298", "H -0.063 -0.753 2.290", "H 0.405 -1.852 1.322", "H -0.393 1.538 2.601", "H -2.120 2.294 -1.114", "H -1.277 -1.166 0.476", "H -1.838 0.011 -0.368"], "intermediate 2": ["O 1.400 -0.936 -1.516", "Ge -0.365 -0.612 -1.307", "O -1.133 0.418 -2.579", "O -1.169 -0.858 0.204", "F -0.835 -2.192 -2.172", "O -1.815 1.551 1.039", "O 2.187 0.751 1.279", "O 0.479 -1.130 2.211", "O 0.383 1.313 -0.630", "H 1.509 -1.804 -1.935", "H -1.612 -0.154 -3.199", "H -2.654 1.817 0.635", "H -1.681 0.587 0.767", "H 1.629 0.043 1.703", "H 2.260 1.451 1.945", "H -0.164 -1.071 1.426", "H 0.837 -2.029 2.183", "H -0.360 1.694 -0.105", "H 1.102 1.161 0.048"], "saddle 4": ["O -1.415 -0.635 -2.185", "Ge -0.493 0.751 -1.480", "O -1.423 2.233 -1.034", "O -1.226 -0.069 0.334", "F -0.164 1.478 -3.150", "O 1.821 -0.569 1.016", "O 0.164 0.928 2.409", "O 1.177 0.574 -1.022", "O -0.019 -2.436 0.747", "H -1.351 -0.594 -3.152", "H -1.874 2.124 -0.183", "H -0.818 0.391 1.122", "H 2.785 -0.643 1.053", "H 0.929 0.423 2.002", "H 0.392 1.864 2.311", "H 1.499 0.000 -0.008", "H -0.916 -1.014 0.428", "H 0.130 -2.939 -0.067", "H 0.800 -1.867 0.861"], "intermediate 3": ["O -1.606 2.181 -0.525", "Ge -0.776 1.287 0.799", "O -1.190 -0.407 1.107", "O 0.608 0.870 -0.614", "F -1.997 1.887 2.061", "O -0.397 -0.832 -2.351", "O 2.262 -0.992 0.252", "O 0.079 -2.224 -0.260", "O 0.605 2.038 1.677", "H -2.418 2.585 -0.179", "H -0.688 -1.113 0.567", "H 1.332 0.272 -0.246", "H 0.217 0.332 -1.374", "H 2.401 -0.945 1.210", "H 1.460 -1.616 0.119", "H -0.157 -3.145 -0.083", "H -0.238 -1.521 -1.609", "H 0.214 -1.064 -3.066", "H 0.288 2.408 2.516"], "saddle 5": ["O -1.464 2.227 -0.574", "Ge -0.753 1.245 0.759", "O -1.251 -0.456 0.943", "O 0.726 0.865 -0.510", "F -2.086 1.792 1.935", "O -0.122 -0.769 -2.477", "O 2.250 -0.949 0.290", "O 0.305 -2.240 -0.331", "O 0.533 1.913 1.828", "H -2.294 2.627 -0.272", "H -0.678 -1.125 0.469", "H 1.432 0.172 -0.120", "H 0.381 0.411 -1.329", "H 2.338 -0.932 1.255", "H 1.344 -1.684 0.033", "H 0.315 -3.186 -0.131", "H -0.033 -1.471 -1.767", "H -1.073 -0.691 -2.643", "H 0.130 2.252 2.642"]}, "run_times": ["search by a learned potential (OrbMol-v2) plus a model of solvation, 2 runs (11 to 19 atoms): 298 to 997 s each on 16 vCPUs (AMD EPYC, Intel Xeon).", "convergence of saddles, with the descents to their ends, by B3LYP-D4 in C-PCM water, in PySCF, 6 runs (19 atoms): 299 to 400 s each on 8 vCPUs (AMD EPYC).", "relaxation of the lowest candidates by B3LYP-D4 in C-PCM water, in PySCF, 5 runs (19 atoms): 235 to 319 s each on 8 vCPUs (AMD EPYC).", "vibrations by B3LYP-D4 in C-PCM water, in PySCF, 10 runs (19 atoms): 270 to 525 s each on 16 vCPUs (AMD EPYC, Intel Xeon).", "def2-TZVPD single points in PySCF, in four functionals in SMD water, and in ωB97M-V also in C-PCM and a vacuum, 16 runs (2 to 19 atoms): 11 to 528 s each on 4 vCPUs (AMD EPYC, Intel Xeon).", "search by a learned potential (OrbMol-v2) plus a model of solvation, 4 runs (2 to 9 atoms): 10 to 198 s each on 4 vCPUs (AMD EPYC, Intel Xeon).", "relaxation of the lowest candidates by B3LYP-D4 in C-PCM water, in PySCF, 5 runs (2 to 11 atoms): 12 to 108 s each on 4 vCPUs (AMD EPYC, Intel Xeon).", "vibrations by B3LYP-D4 in C-PCM water, in PySCF, 5 runs (2 to 11 atoms): 7 to 126 s each on 4 vCPUs (AMD EPYC)."]}